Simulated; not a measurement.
{"formula": "KTmS2", "space_group": "R-3m", "property": "electric field gradients and quadrupole couplings", "method": {"name": "r²SCAN", "program": "our DFT code", "known_error": "In our tests on 74 crystals, 83 quadrupole couplings of various elements lay typically 10% from the measured ones, and within 25% four times in five, though small ones can be far off."}, "notes": ["The gradients are for atoms at rest. Vzz is the tensor's principal value of largest size. A coupling is the size of eQVzz/h, for the isotope's tabulated quadrupole moment Q (Stone, IAEA, INDC(NDS)-0833, 2021).", "Any hyperfine field from the 4f moments of Tm is left out.", "The remaining notes are on the crystal's structure and ground state.", "Tm is calculated as trivalent, with its 4f electrons held in the core, so their moment and levels are left out. Its PAW file is pslibrary's, regenerated with an added f projector that was set by agreement with VASP.", "Tm's empty 4f level may really lie below the conduction band, and narrow the gap.", "The gap in r²SCAN is usually too narrow, unless a real 4f level lies inside it."], "structure": {"cell": {"a": 3.977, "c": 21.913}, "sites": [["K", "3a", 0, 0, 0], ["Tm", "3b", 0, 0, 0.5], ["S", "6c", 0, 0, 0.2333]], "relaxed_in": "r²SCAN", "starting_structure": "a measured one from the Crystallography Open Database"}, "values": {"sites": {"K": {"Vzz_1e21_V_per_m2": -2.13, "asymmetry": 0.0, "Vzz_axis": "along c", "isotope": "39K", "quadrupole_coupling_size_MHz": 3.1, "highest_NQR_line_MHz": 1.55}, "Tm": {"Vzz_1e21_V_per_m2": null}, "S": {"Vzz_1e21_V_per_m2": -0.156, "asymmetry": 0.0, "isotope": "33S", "quadrupole_coupling_size_MHz": 0.263, "highest_NQR_line_MHz": 0.131}}}, "ground_state": {"method": "r²SCAN", "program": "our DFT code", "energy_above_hull_meV_per_atom": 0, "magnetic_order_without_4f_moments": "none"}, "notes_on_the_results": {"notes": ["In 10²¹ V/m², Vzz comes out as +4.23 (asymmetry 0.00) at Tm. That isn't given as a value, since the 4f electrons are frozen as a round shell, which leaves out their own gradient."]}, "run_times": {"this_property": ["Our DFT code, r²SCAN single point with electric field gradients (4 atoms, 400 k-points): 3 s on 4 vCPUs (AMD EPYC)."]}}